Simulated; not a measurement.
{"formula": "K2TlUS4", "space_group": "P2/m", "property": "magnetic ground state among collinear orders", "method": {"name": "r²SCAN+rVV10", "program": "dft", "known_error": "On compounds of Ce, Yb and the actinides in our tests, it told rightly whether a magnet has a net moment or is an antiferromagnet in 29 of 41, and gave moments to 30 of 43 that have no magnetic order. Its competing phases and elements may have used any of our builds. Put on one zero, their energies agreed within 0.13 meV per atom in nine of ten, but about one magnetic run in fifty ended in another state."}, "notes": ["The moments are spins alone, and a site's is that within a sphere whose radius is about 0.4 of its atom's shortest bond.", "A label such as S1 counts that element's sites, in the structure's order.", "The values with spin–orbit coupling rest on a further run, with no atom moved and the spins started along c. All the others leave it out. A small change in an actinide's spin doesn't show that the coupling matters little.", "A partly filled 5f shell has several states in r²SCAN, and a calculation can end in one that is up to 0.1 eV per atom above the lowest, with another gap and another ranking of the magnetic orders.", "The moments on uranium are the spins alone, without the orbital moment, which opposes the spin and is usually as large or larger. The real moments on uranium, and their order, may be quite different, or they may vanish.", "r²SCAN puts the filled 5f levels of uranium too high and the empty ones too low, so the real gap may be much wider than r²SCAN's.", "With spin–orbit coupling a gap in r²SCAN+rVV10 is usually too narrow, so it needn't be nearer the real one than the gap without."], "caution": "Some of these results are doubtful; see the notes after them.", "values": {"magnetic_order": "antiferromagnetic", "kind_of_order_is_decided_in_this_method": true, "net_moment_μB_per_formula_unit": 0.0, "site_moments_μB": {"U": [1.2, -1.2], "S1": [0.07, -0.07]}, "with_spin_orbit": {"sizes_of_spin_moments_μB": {"U": 1.08}}, "without_it_on_the_same_k_points": {"sizes_of_spin_moments_μB": {"U": 1.2}}, "list_of_orders": [{"order": "the ground state's order (spins opposed in all of the U–U pairs at 4.14 Å, none at 7.44 Å and all at 7.66 Å)", "energy_meV_per_magnetic_atom": -6.7}, {"order": "spins opposed in all of the U–U pairs at 4.14 Å, all at 7.44 Å and all at 7.66 Å", "energy_meV_per_magnetic_atom": -6.5}, {"order": "spins opposed in all of the U–U pairs at 4.14 Å, none at 7.44 Å and none at 7.66 Å", "energy_meV_per_magnetic_atom": -6.4}, {"order": "spins opposed in all of the U–U pairs at 4.14 Å, all at 7.44 Å and none at 7.66 Å", "energy_meV_per_magnetic_atom": -6.1}, {"order": "parallel spins", "energy_meV_per_magnetic_atom": 0}]}, "structure": {"cell": {"a": 7.44, "b": 4.142, "c": 7.662, "beta": 108.72}, "sites": [["K", "1a", 0, 0, 0], ["K", "1f", 0, 0.5, 0.5], ["Tl", "1e", 0.5, 0.5, 0], ["U", "1g", 0.5, 0, 0.5], ["S", "2m", 0.2952, 0, 0.7065], ["S", "2n", 0.2971, 0.5, 0.2973]], "relaxed_in": "r²SCAN+rVV10", "starting_structure": "a calculated one from the Alexandria database"}, "ground_state": {"method": "r²SCAN+rVV10", "program": "dft", "energy_above_hull_meV_per_atom": 26}, "notes_on_the_results": {"notes": ["By their coarse meshes of k-points, the list's energies can be several meV off.", "Spins are opposed in all of the U–U pairs at 4.14 Å. The spins form alternating (011) layers, 3.6 Å apart.", "This is the lowest state found from nine collinear starts. The list's distances and energies, per U, are from rougher runs with fewer k-points, on the structure relaxed from parallel spins. With the full k-points, and relaxed only where that promised a gain, this state lies 5.5 meV per U below parallel spins. Relaxing this order promised next to no gain, so its structure is the one to which the parallel start relaxed. The list leaves out further states, from −1.2 up."]}}